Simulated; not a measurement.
{"formula": "TiFeRhGa", "space_group": "F-43m", "property": "a calculation that gave no result", "of": {"calculation": "a metal's optical spectrum", "settings": {"wavelength": 633, "thickness": 10, "windows": true}}, "method": {"name": "a metal's optical spectrum, for the crystal as relaxed in r²SCAN", "program": "dft"}, "notes": ["The remaining notes are on the crystal's structure and ground state.", "r²SCAN puts the magnetic metals Cr, Fe and Co too low in energy beside many of their compounds, so one that has been made can seem unstable, most of all where that element is among its competing phases.", "r²SCAN can give a metal moments that are too large, or that the real one lacks, and can choose the wrong order."], "structure": {"cell": {"a": 5.943}, "sites": [["Ti", "4a", 0, 0, 0], ["Fe", "4c", 0.25, 0.25, 0.25], ["Rh", "4d", 0.75, 0.75, 0.75], ["Ga", "4b", 0.5, 0.5, 0.5]], "relaxed_in": "r²SCAN", "starting_structure": "a calculated one from the Open Quantum Materials Database"}, "ground_state": {"method": "r²SCAN", "program": "dft", "energy_above_hull_meV_per_atom": 24, "magnetic_order": "antiferromagnetic"}, "notes_on_the_results": {"notes": ["The electrons settled in another state when the spectrum was calculated."]}, "run_times": {"this_calculation": ["r²SCAN single point with independent-particle optics (8 atoms, 864 k-points, 64 empty bands, spin-polarised): 40 min on 4 vCPUs (AMD EPYC)."]}}